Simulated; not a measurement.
{"material": "amorphous SiO₂/largely crystalline HfO₂ with an oxide layer of Po", "family": "dipole layers between amorphous silica and largely crystalline hafnia", "design": {"dopant": "Po", "codopant": null, "share": 50}, "added_cations_1e14_per_cm2": {"Po": 7.26}, "method": "Learned potentials made this structure. NEP89 quenched the two films, and PET-MAD relaxed them, and then, with every mass set to 25 u, melted the middle of the stack at 5000 K, held it at 3200 K for 4.5 ps, cooled it to 1400 K in 9 ps and then to 100 K, and relaxed it. r²SCAN at 500 eV (PAW, Γ point, dipole correction) then relaxed it for up to 12 steps, towards 0.12 eV/Å. Atoms tagged 0 stayed where the potentials put them, and those tagged 2 moved as one body. The undoped stacks' and crystalline oxides' values were calculated beforehand in the DFT code, with the same PAW files. A threshold shift is the vacuum step of a blank, which is the same stack with a layer of HfO₂, less this stack's.", "check_against_measurements": "This method missed its check: for six elements, differences between mean shifts were 0.32 V off, where 0.25 was allowed and predicting no change gives 0.44. That supports a large change's direction, and not its size. The other quantities are unchecked. No measured shift was compared for Po.", "limits": "There is no silicon channel, gate metal or fixed charge, and the layer was put at the interface by hand. The potentials have no explicit long-range electrostatics. PET-MAD's energies favour large dipoles more than r²SCAN's do, so it probably exaggerates differences between layers. The slab's free faces can set its gap. The melt's height is fixed by an assumed volume for each oxide, which the added thickness mostly repeats.", "note": "This is one small glass. Its step scatters from glass to glass by 0.6 to 1.2 V, depending on the layer, so only the mean of many is a prediction. A state's shares are as the DFT code divides it among the atoms, and another division would give other shares.", "zero_of_the_shifts": "The blank only adds HfO₂ to HfO₂, which should shift nothing, yet its vacuum step lies 0.26 ± 0.05 V from that of the stack with no layer, for an unknown cause. So the zero of these shifts is unsure by about that much, and those from the blank were mostly more negative than the measured ones.", "threshold_shift_of_all_cells_V": {"mean": -0.785, "standard_error": 0.059, "cells": 126, "mean_from_the_stack_with_no_layer": -0.517}, "r2SCAN": {"vacuum_step_hafnia_less_silica_eV": -1.008, "slab_gap_eV": 3.305, "highest_filled_state_shares": {"Si": 0.0, "O": 0.96, "Hf": 0.04, "Po": 0.0}, "lowest_empty_state_shares": {"Si": 0.03, "O": 0.47, "Hf": 0.01, "Po": 0.49}, "threshold_shift_V": -1.297, "largest_force_left_eV_per_angstrom": 0.119, "dopants": {"Po": {"effective_coordination_number": 4.11, "oxygen_bond_angstrom": 2.12, "share_of_its_oxygens_on_Si": 0.39, "share_of_its_oxygens_on_Hf": 0.58}}, "Si_O_Si_bridges": 40, "oxygens_on_one_Si": 16, "O_O_bonds": 0}, "structure_from_the_learned_potentials": {"cell_angstrom": [10.5, 10.5, 30.0], "elements": "Si O Si Si Si O O Si O O Si O O O O O Si O Si O O O O Si O Si Si O O O O Si O O O Si Si Si O O O Si Si Si Si O Si O O O O O O Si O O Si O O O O O O O O O Si O O Si O O Hf Hf O O O O Hf O Hf O O O O O O O Hf O O O O Hf Hf O O O Hf Hf O O Hf Hf O O O Hf O O O O O O O Hf Hf O Hf O O O O O O O O Hf O Hf O Hf Hf O O Hf O Hf O Hf O Hf Hf O O O O O Po O Po O Po O O Po O O O Po O O O Po O O Po Po", "tags": "000101000001100001110101011000110100001110110110101011000011010011101011212221211122111211212222122122212211221122212211112211121211211221221111111111111111111111111111", "positions_angstrom": [[4.517, 4.554, 6.41], [3.075, 4.313, 7.103], [4.161, 9.939, 6.427], [6.474, 8.432, 12.336], [8.043, 7.101, 6.493], [4.259, 0.684, 10.447], [4.951, 3.144, 5.754], [3.866, 0.668, 8.908], [1.1, 3.578, 8.77], [8.564, 9.489, 8.859], [5.426, 1.963, 6.77], [10.487, 4.627, 17.005], [9.013, 5.472, 12.449], [9.339, 2.092, 8.498], [1.422, 2.11, 6.663], [8.844, 5.83, 5.896], [1.598, 0.598, 7.243], [5.44, 5.738, 14.54], [4.914, 0.335, 11.882], [7.161, 4.479, 10.939], [9.036, 8.365, 6.555], [6.248, 1.232, 12.067], [6.899, 2.22, 7.336], [9.118, 8.16, 16.573], [2.257, 0.732, 8.722], [6.018, 5.587, 11.211], [8.835, 9.065, 10.427], [7.51, 6.721, 7.99], [4.508, 1.939, 8.124], [8.569, 0.456, 6.601], [0.583, 5.734, 14.702], [9.709, 6.91, 12.056], [5.689, 4.797, 7.517], [6.274, 1.882, 14.641], [2.621, 10.382, 6.208], [6.006, 6.187, 8.289], [9.541, 4.578, 6.612], [8.461, 1.982, 7.117], [2.951, 6.003, 13.595], [5.517, 6.101, 9.789], [9.322, 7.493, 10.584], [9.264, 9.726, 7.391], [4.321, 5.101, 13.593], [7.196, 1.653, 13.343], [1.624, 3.633, 7.217], [7.808, 1.206, 16.737], [9.238, 0.534, 16.887], [5.227, 0.574, 5.956], [6.57, 6.87, 11.989], [0.638, 4.596, 6.353], [1.311, 8.71, 13.967], [5.017, 7.252, 7.568], [9.264, 8.06, 13.154], [1.397, 5.628, 13.288], [9.304, 4.631, 8.245], [4.519, 5.859, 5.419], [5.155, 7.275, 5.942], [0.322, 10.137, 7.436], [7.666, 8.448, 17.264], [3.849, 0.705, 13.046], [6.736, 7.377, 5.558], [10.481, 7.897, 17.387], [4.384, 8.617, 5.521], [4.37, 9.854, 8.067], [0.796, 6.613, 12.148], [9.631, 3.549, 10.698], [8.502, 4.081, 11.752], [8.979, 3.137, 6.095], [1.233, 4.116, 12.771], [10.008, 3.449, 9.13], [3.909, 3.555, 13.942], [3.739, 7.654, 15.779], [3.761, 2.903, 23.061], [2.08, 6.645, 20.446], [9.005, 1.492, 22.575], [3.764, 1.531, 24.535], [2.014, 4.021, 22.759], [3.783, 0.152, 20.163], [0.263, 2.906, 23.056], [7.266, 2.668, 20.897], [5.655, 1.291, 20.329], [9.387, 9.66, 15.853], [5.51, 1.492, 22.575], [3.759, 6.791, 24.506], [7.516, 4.353, 17.014], [3.764, 7.764, 20.998], [7.078, 7.931, 20.915], [2.017, 9.278, 22.747], [7.168, 9.099, 19.154], [3.786, 2.595, 20.741], [7.262, 4.352, 24.579], [7.218, 5.436, 20.653], [3.758, 4.349, 24.581], [0.265, 8.161, 23.027], [5.51, 5.499, 24.145], [9.01, 4.018, 22.764], [2.524, 3.884, 16.409], [3.768, 9.587, 24.565], [9.015, 0.236, 24.153], [1.989, 1.785, 16.665], [5.51, 4.019, 22.769], [0.264, 4.351, 24.574], [7.265, 8.158, 23.031], [5.442, 6.639, 20.418], [0.261, 6.791, 24.499], [5.507, 6.746, 22.553], [1.81, 5.381, 18.724], [9.001, 6.548, 20.517], [5.519, 9.276, 22.75], [2.014, 6.751, 22.549], [9.033, 5.307, 18.95], [8.24, 0.45, 13.607], [7.259, 1.533, 24.536], [0.266, 9.589, 24.565], [0.264, 1.532, 24.526], [9.052, 1.326, 20.418], [3.766, 8.158, 23.029], [7.259, 6.791, 24.507], [7.358, 4.089, 19.131], [3.727, 5.305, 20.533], [1.77, 0.142, 18.562], [5.555, 5.268, 18.765], [9.006, 6.747, 22.55], [7.268, 9.588, 24.57], [5.88, 0.154, 18.528], [8.696, 6.851, 15.65], [9.023, 2.765, 19.013], [2.013, 5.499, 24.138], [7.384, 0.141, 20.545], [7.259, 2.905, 23.062], [0.293, 2.685, 20.909], [5.852, 1.06, 16.45], [9.012, 5.499, 24.14], [2.187, 8.104, 18.945], [10.478, 1.49, 16.584], [5.517, 0.237, 24.154], [2.018, 1.495, 22.573], [0.166, 4.062, 19.253], [9.014, 9.276, 22.748], [2.017, 0.237, 24.151], [2.356, 10.182, 16.218], [1.929, 1.328, 20.323], [0.319, 9.087, 19.147], [9.282, 10.494, 18.459], [5.079, 9.214, 11.994], [3.984, 1.609, 17.058], [0.249, 0.146, 20.594], [9.94, 10.003, 11.198], [3.652, 9.572, 18.335], [8.99, 8.202, 19.444], [10.058, 9.946, 13.33], [1.676, 2.628, 18.737], [3.941, 3.922, 18.969], [5.749, 2.706, 18.858], [6.563, 8.494, 13.961], [2.54, 2.477, 12.9], [4.788, 4.973, 12.031], [8.088, 2.999, 12.892], [5.429, 8.035, 18.904], [5.848, 7.6, 15.687], [0.434, 7.928, 20.882], [5.357, 9.716, 15.95], [7.466, 9.19, 11.292], [1.734, 5.727, 16.556], [1.788, 1.731, 14.564], [0.301, 5.41, 20.749], [3.109, 9.334, 14.58], [8.896, 4.791, 15.683]]}, "structure_after_r2SCAN": {"cell_angstrom": [10.5, 10.5, 30.0], "elements": "Si O Si Si Si O O Si O O Si O O O O O Si O Si O O O O Si O Si Si O O O O Si O O O Si Si Si O O O Si Si Si Si O Si O O O O O O Si O O Si O O O O O O O O O Si O O Si O O Hf Hf O O O O Hf O Hf O O O O O O O Hf O O O O Hf Hf O O O Hf Hf O O Hf Hf O O O Hf O O O O O O O Hf Hf O Hf O O O O O O O O Hf O Hf O Hf Hf O O Hf O Hf O Hf O Hf Hf O O O O O Po O Po O Po O O Po O O O Po O O O Po O O Po Po", "tags": "000101000001100001110101011000110100001110110110101011000011010011101011212221211122111211212222122122212211221122212211112211121211211221221111111111111111111111111111", "positions_angstrom": [[4.517, 4.554, 6.41], [3.075, 4.313, 7.103], [4.161, 9.939, 6.427], [6.644, 8.5, 12.333], [8.043, 7.101, 6.493], [4.276, 0.7, 10.452], [4.951, 3.144, 5.754], [3.866, 0.668, 8.908], [1.1, 3.578, 8.77], [8.564, 9.489, 8.859], [5.426, 1.963, 6.77], [10.795, 4.637, 16.804], [9.217, 5.533, 12.408], [9.339, 2.092, 8.498], [1.422, 2.11, 6.663], [8.844, 5.83, 5.896], [1.598, 0.598, 7.243], [5.671, 5.881, 14.549], [5.019, 0.343, 11.846], [7.341, 4.626, 10.826], [9.036, 8.365, 6.555], [6.324, 1.284, 12.011], [6.899, 2.22, 7.336], [9.407, 8.21, 16.354], [2.257, 0.732, 8.722], [6.165, 5.672, 11.172], [8.967, 9.116, 10.403], [7.51, 6.721, 7.99], [4.508, 1.939, 8.124], [8.569, 0.456, 6.601], [0.859, 5.704, 14.514], [9.902, 6.982, 12.01], [5.689, 4.797, 7.517], [6.398, 1.921, 14.56], [2.621, 10.382, 6.208], [6.006, 6.187, 8.289], [9.541, 4.578, 6.612], [8.461, 1.982, 7.117], [3.21, 6.146, 13.536], [5.53, 6.147, 9.795], [9.442, 7.541, 10.552], [9.264, 9.726, 7.391], [4.579, 5.218, 13.609], [7.319, 1.727, 13.262], [1.624, 3.633, 7.217], [8.079, 1.26, 16.546], [9.506, 0.595, 16.695], [5.227, 0.574, 5.956], [6.732, 6.948, 11.943], [0.638, 4.596, 6.353], [1.607, 8.959, 13.666], [5.017, 7.252, 7.568], [9.489, 8.129, 13.119], [1.677, 5.724, 13.113], [9.304, 4.631, 8.245], [4.519, 5.859, 5.419], [5.155, 7.275, 5.942], [0.322, 10.137, 7.436], [7.964, 8.548, 17.044], [3.969, 0.659, 13.054], [6.736, 7.377, 5.558], [10.792, 7.98, 17.138], [4.384, 8.617, 5.521], [4.37, 9.854, 8.067], [0.999, 6.728, 12.037], [9.712, 3.535, 10.708], [8.611, 4.179, 11.713], [8.979, 3.137, 6.095], [1.66, 4.264, 12.436], [10.008, 3.449, 9.13], [4.171, 3.679, 13.987], [3.969, 7.744, 15.888], [4.093, 2.984, 22.832], [2.413, 6.716, 20.232], [9.337, 1.573, 22.346], [4.096, 1.612, 24.306], [2.346, 4.102, 22.53], [4.08, 0.213, 19.983], [0.595, 2.988, 22.827], [7.564, 2.751, 20.659], [5.96, 1.385, 20.124], [9.666, 9.727, 15.639], [5.842, 1.574, 22.346], [4.091, 6.872, 24.277], [7.802, 4.375, 16.8], [4.102, 7.855, 20.742], [7.39, 8.005, 20.671], [2.349, 9.359, 22.518], [7.511, 9.178, 18.973], [4.132, 2.675, 20.493], [7.594, 4.433, 24.35], [7.538, 5.507, 20.446], [4.09, 4.43, 24.352], [0.597, 8.242, 22.798], [5.842, 5.58, 23.916], [9.342, 4.099, 22.535], [2.882, 4.021, 16.301], [4.1, 9.668, 24.336], [9.347, 0.318, 23.924], [2.252, 1.873, 16.483], [5.842, 4.1, 22.54], [0.596, 4.432, 24.345], [7.597, 8.239, 22.802], [5.756, 6.69, 20.185], [0.593, 6.872, 24.27], [5.84, 6.827, 22.324], [2.121, 5.464, 18.506], [9.323, 6.608, 20.3], [5.851, 9.357, 22.521], [2.346, 6.832, 22.32], [9.345, 5.373, 18.73], [8.47, 0.626, 13.444], [7.591, 1.614, 24.307], [0.598, 9.67, 24.336], [0.596, 1.613, 24.297], [9.374, 1.398, 20.218], [4.098, 8.24, 22.8], [7.591, 6.872, 24.278], [7.666, 4.153, 18.924], [4.035, 5.372, 20.284], [2.074, 0.216, 18.333], [5.876, 5.309, 18.55], [9.338, 6.828, 22.32], [7.601, 9.669, 24.341], [6.149, 0.185, 18.385], [8.96, 6.848, 15.527], [9.351, 2.824, 18.805], [2.346, 5.58, 23.908], [7.706, 0.221, 20.344], [7.591, 2.986, 22.833], [0.62, 2.752, 20.687], [6.092, 1.194, 16.42], [9.344, 5.58, 23.911], [2.492, 8.167, 18.716], [10.75, 1.546, 16.411], [5.849, 0.318, 23.925], [2.35, 1.576, 22.344], [0.477, 4.132, 19.059], [9.346, 9.357, 22.519], [2.349, 0.318, 23.922], [2.671, 10.356, 15.914], [2.255, 1.39, 20.113], [0.644, 9.159, 18.931], [9.557, 10.536, 18.252], [5.234, 9.233, 11.927], [4.21, 1.698, 16.998], [0.566, 0.212, 20.37], [10.126, 10.038, 11.094], [3.977, 9.622, 18.168], [9.319, 8.249, 19.204], [10.254, 10.027, 13.212], [2.017, 2.73, 18.545], [4.237, 3.972, 18.707], [6.092, 2.729, 18.554], [6.728, 8.578, 13.943], [2.883, 2.652, 12.839], [5.019, 4.994, 12.052], [8.104, 3.151, 12.857], [5.763, 8.084, 18.618], [6.074, 7.725, 15.738], [0.758, 8.004, 20.647], [5.559, 9.828, 15.925], [7.652, 9.281, 11.338], [2.008, 5.809, 16.396], [1.888, 2.052, 14.401], [0.618, 5.479, 20.543], [3.414, 9.33, 14.413], [9.201, 4.814, 15.517]]}, "run_times": ["melt and quench of 2 cells with the learned potential PET-MAD, 64 runs (168 atoms): 2,073 to 5,626 s each on 4 vCPUs (AMD EPYC, Intel Xeon).", "r²SCAN relaxation, 128 runs (168 atoms): 518 to 2,267 s each on 16 vCPUs (AMD EPYC, Intel Xeon).", "HSE06 single point, 4 runs (168 atoms): 678 to 897 s each on 16 vCPUs (AMD EPYC)."]}